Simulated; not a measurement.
{"formula": "La2O2S", "space_group": "P6_3/mmc", "property": "Bader charges", "method": {"name": "r²SCAN, with Bader's analysis of the density", "program": "our DFT code", "known_error": "In our tests on over 100 crystals, our DFT code's and VASP's mean charges of an element differed by 0.01 e in the median, and by about 0.3 e at most, in perchlorates, where our DFT code's match a calculation with all the electrons."}, "notes": ["A Bader charge is not an oxidation state: in a salt it's usually smaller, and in an alloy it also counts how the atoms share the space.", "Our own script averages the atoms' charges, and gives any maximum of the density on a bond between two like atoms of a non-metal or metalloid to those atoms.", "The remaining notes are on the crystal's structure and ground state.", "The gap in r²SCAN is typically 20 to 30% too narrow, by our tests."], "values": {"mean_charges_e": {"La": 2.05, "O": -1.37, "S": -1.36}, "mean_basin_volumes_Å3": {"La": 19.7, "O": 15.4, "S": 30.0}}, "structure": {"cell": {"a": 4.04, "c": 14.154}, "sites": [["La", "4f", "1/3", "2/3", 0.1084], ["O", "4f", "1/3", "2/3", 0.5632], ["S", "2b", 0, 0, 0.25]], "relaxed_in": "r²SCAN", "starting_structure": "a calculated one from the Alexandria database"}, "ground_state": {"method": "r²SCAN", "program": "our DFT code", "energy_above_hull_meV_per_atom": 29, "magnetic_order": "none"}, "notes_on_the_results": {"notes": ["The remaining notes are on the crystal's structure and ground state.", "The crystal lies 29 meV per atom above another structure of this formula, a measured one (COD 2106402) in space group P-3m1."]}, "run_times": {"this_property": ["Our DFT code, r²SCAN single point with Bader charges (10 atoms, 243 k-points): 12 s on 4 vCPUs (AMD EPYC)."]}}